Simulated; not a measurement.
{"formula": "Tl2AuBr4", "space_group": "P4/mmm", "property": "relaxed structure and formation energy", "method": {"name": "r²SCAN+rVV10", "program": "our DFT code"}, "notes": ["A learned potential took the relaxation's first steps, and DFT finished it. No distortion of lower symmetry was looked for, except any that an order of spins or orbitals brings, so the crystal may be unstable against one.", "The values with spin–orbit coupling rest on a further run, with no atom moved and the spins started along c. All the others leave it out. In our tests on six compounds, our DFT code and VASP differed by 0.01 eV per atom on average in the coupling's effect on the formation energy.", "The hull is built from a list of measured and predicted phases of these elements, in the same method. Most of those were relaxed by a learned potential and then loosely by DFT, which in a few left the potential's cell as it was.", "In our tests the cohesive energies of 22 transition metals missed by 0.4 eV per atom on average, and a compound carries its elements' errors in proportion.", "Without spin–orbit coupling, which lowers free atoms of Tl, Pb, Bi and Po, the cohesive energy is too high.", "Through its 8 Br, Tl shares faces with 2 Tl, edges with 4 Tl and 4 Au, and corners with 8 Tl. Through its 4 Br, Au shares edges with 8 Tl.", "The formation energy is relative to hcp Tl, fcc Au and solid Br₂.", "Our list of phases has no other structure of this formula, so none was compared.", "Its gap is called direct or indirect in the zone of the magnetic cell, which is twice as large as the crystal's primitive cell and folds its bands.", "Without a U, the gap in r²SCAN+rVV10 of a compound with moments on an open d shell can be several times too narrow.", "r²SCAN+rVV10 can choose the wrong magnetic order, or give one to a crystal that really has none."], "values": {"formation_energy_eV_per_atom": -0.599, "energy_above_hull_meV_per_atom": 45, "cohesive_energy_eV_per_atom": 2.66, "band_gap_eV": 0.53, "gap_is_direct": false, "least_direct_gap_eV": 0.61, "density_g_per_cm3": 6.53, "volume_Å3_per_atom": 33.61, "magnetic_order": "antiferromagnetic", "kind_of_order_is_decided_in_this_method": true, "net_moment_μB_per_formula_unit": 0.0, "formation_energy_with_spin_orbit_eV_per_atom": -0.544, "band_gap_with_spin_orbit_eV": 0.52, "dimensions_of_bonding": 3, "is_polar": false, "nearest_neighbours_Å": {"Au–Br": 2.57, "Tl–Br": 3.38}, "neighbours": {"Tl": "8 Br at 3.38 Å [TlBr₈ cube]", "Au": "4 Br at 2.57 Å [AuBr₄ square]", "Br": "1 Au at 2.57 Å and 4 Tl at 3.38 Å"}, "lowest_mixture_of_other_formulas": [{"formula": "TlAuBr3", "space_group": "P2_1/c", "share_of_atoms": 0.714, "formation_energy_eV_per_atom": -0.519, "structure_is_by_analogy": true}, {"formula": "TlBr", "space_group": "Pm-3m", "share_of_atoms": 0.286, "formation_energy_eV_per_atom": -0.954, "structure_is_from": "the Materials Project"}], "energy_above_that_mixture_meV_per_atom": 45}, "structure": {"cell": {"a": 7.497, "c": 4.186}, "sites": [["Tl", "2e", 0, 0.5, 0.5], ["Au", "1a", 0, 0, 0], ["Br", "4j", 0.2424, 0.2424, 0]], "relaxed_in": "r²SCAN+rVV10", "before_relaxation": {"source": "a calculated one from the Alexandria database", "space_group": "P4/mmm", "cell": {"a": 7.604, "c": 4.414}, "sites": [["Tl", "2e", 0, 0.5, 0.5], ["Au", "1a", 0, 0, 0], ["Br", "4j", 0.2415, 0.2415, 0]]}}, "notes_on_the_results": {"notes": ["Spin–orbit coupling changes the gap by at most a third, and on average narrows the direct gaps by under a third of the least one, so the bands are taken not to be inverted by it."], "on_the_method": {"known_error": "On compounds with a large volume per atom in our tests, it missed measured formation enthalpies by 0.06 eV per atom and volumes by 1.7% on average. Its competing phases and elements may have used any of our builds. Put on one zero, their energies agreed within 0.13 meV per atom in nine of ten, but about one magnetic run in fifty ended in another state."}}, "run_times": {"relaxation_and_ground_state": ["The learned potential PET-MAD, first guess at the structure, which DFT may not use (7 atoms): 9 s on 4 vCPUs (AMD EPYC).", "Our DFT code, r²SCAN+rVV10 single point, 10 runs: from 7 s (14 atoms, 45 k-points, spin-polarised, light settings) to 15 s (7 atoms, 80 k-points, spin-polarised, light settings) on 4 vCPUs, summing to 1.7 min.", "Our DFT code, r²SCAN+rVV10 single point (14 atoms, 48 k-points, spin-polarised, light settings): 16 s on 16 vCPUs (Intel Xeon).", "Our DFT code, r²SCAN+rVV10 relaxation, 4 runs: from 8 s (7 atoms, 160 k-points, 6 steps) to 22 s (7 atoms, 384 k-points, spin-polarised, 5 steps) on 16 vCPUs (Intel Xeon), summing to 63 s.", "Our DFT code, r²SCAN+rVV10 single point with band energies, 4 runs (14 atoms, spin-polarised): from 10 s (3×3×3 k-mesh, bands at 10 k-points) to 26 s (96 k-points, bands at 20 k-points) on 16 vCPUs, summing to 73 s.", "Our DFT code, r²SCAN+rVV10+SOC single point with band energies, 2 runs (14 atoms, 3×3×3 k-mesh): 25 s (bands at 10 k-points) and 46 s (with a search for the band edges over many further k-points) on 16 vCPUs (Intel Xeon).", "Together these used 67 vCPU-minutes."]}}